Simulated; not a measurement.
{"formula": "C14H18N12NiO8", "space_group": "P-1", "property": "band gap and magnetic moments under pressure", "method": {"name": "r²SCAN+rVV10, from cells of slightly less and more volume with the shape and atoms relaxed, at 0 K", "program": "dft", "known_error": "In our tests of r²SCAN on nine mostly stiff crystals without moments, the gap's dE/d ln V was on average 1.0 eV from the measured one and its dE/dP 7 meV per GPa, though a soft crystal's error per GPa can be many times that, and those tests say nothing of a magnet's slopes."}, "notes": ["Its molecules, chains or layers are only weakly bound to one another, so the modulus, and any slope per GPa, is rough.", "The remaining notes are on the crystal's structure and ground state.", "Without a U, the gap in r²SCAN+rVV10 of a compound with moments on an open d shell can be several times too narrow.", "r²SCAN+rVV10 can choose the wrong magnetic order, or give one to a crystal that really has none."], "caution": "The crystal's structure or ground state is in some doubt; see the notes after the results.", "values": {"gap_slope_with_pressure_meV_per_GPa": -79.5, "gap_slope_with_log_volume_eV": 1.07, "least_direct_gap_slope_with_log_volume_eV": 1.32, "log_moment_slope_with_log_volume": null, "hydrostatic_bulk_modulus_GPa": 13.5}, "structure": {"cell": {"a": 7.37, "b": 8.361, "c": 8.564, "alpha": 73.66, "beta": 84.05, "gamma": 88.18}, "sites": [["Ni", "1a", 0, 0, 0], ["C", "2i", 0.014, 0.8676, 0.3616], ["C", "2i", 0.0636, 0.7627, 0.5078], ["C", "2i", 0.1676, 0.7005, 0.2231], ["C", "2i", 0.2123, 0.5942, 0.3716], ["C", "2i", 0.307, 0.438, 0.3763], ["C", "2i", 0.3274, 0.8611, 0.84], ["C", "2i", 0.4707, 0.1146, 0.2214], ["O", "2i", 0.0898, 0.1943, 0.0722], ["O", "2i", 0.2483, 0.7333, 0.8326], ["O", "2i", 0.2596, 0.9764, 0.8959], ["O", "2i", 0.317, 0.3864, 0.8456], ["N", "2i", 0.0678, 0.837, 0.2189], ["N", "2i", 0.1624, 0.6258, 0.5142], ["N", "2i", 0.332, 0.3756, 0.2488], ["N", "2i", 0.3666, 0.3331, 0.5123], ["N", "2i", 0.4068, 0.2301, 0.3132], ["N", "2i", 0.4308, 0.2019, 0.4702], ["H", "2i", -0.0229, 0.2512, 0.1001], ["H", "2i", 0.0728, 0.0248, 0.6425], ["H", "2i", 0.0192, 0.7869, 0.6238], ["H", "2i", 0.1685, 0.2742, -0.0155], ["H", "2i", 0.2108, 0.6729, 0.1088], ["H", "2i", 0.3217, 0.3711, 0.7367], ["H", "2i", 0.3031, 0.5058, 0.8304], ["H", "2i", 0.3905, 0.1344, 0.1178], ["H", "2i", 0.4503, -0.0112, 0.3017]], "relaxed_in": "r²SCAN+rVV10", "starting_structure": "a measured one from the Crystallography Open Database"}, "ground_state": {"method": "r²SCAN+rVV10", "program": "dft", "energy_above_hull_meV_per_atom": 232, "band_gap_eV": 2.12, "magnetic_order": "ferromagnetic", "kind_of_order_is_decided_in_this_method": false}, "notes_on_the_results": {"notes": ["With 2% less and more volume (steps of 0.02 in ln V), and the shape and atoms relaxed, in the same magnetic order, the pressure changes by +0.29 and −0.24 GPa, which is a bulk modulus of 13.5 GPa. Each 1% of volume changes a by 0.17%, b by 0.50% and c by 0.43%, and the angles too.", "The r²SCAN+rVV10 gap changes by −22 meV when squeezed and by +21 meV when stretched, so dE/d ln V is 1.07 eV and dE/dP is −79.5 meV per GPa.", "The least direct gap changes by −27 meV when squeezed and by +26 meV when stretched, so its dE/d ln V is 1.32 eV and its dE/dP is −98.3 meV per GPa.", "The moments are too weak for a slope, at 0.042 μB per atom. From the squeezed cell to the stretched one, the integral of the spin density's size is 0.042, 0.042 and 0.042 μB per atom.", "The remaining notes are on the crystal's structure and ground state.", "Its volume ends 8% smaller and its cell's c ends 6% shorter than in the measured structure from which it began. The calculation leaves out thermal and zero-point expansion.", "The magnetic order is undecided, since the lowest states are too close to rank with confidence. The spins lie 7.4 Å or more apart and hardly couple, so they would be paramagnetic at all but the lowest temperatures."]}, "run_times": {"this_property": ["r²SCAN+rVV10 relaxation in a fixed cell, 11 runs (53 atoms, 90 k-points, spin-polarised): from 53 s (1 step) to 4.2 min (11 steps) on 16 vCPUs (AMD EPYC), summing to 32 min.", "r²SCAN+rVV10 single point with band energies, 3 runs (53 atoms, 90 k-points, spin-polarised): from 55 s (bands at 58 k-points) to 61 s (bands at 57 k-points) on 16 vCPUs (AMD EPYC), summing to 2.9 min.", "Together these used 9.3 vCPU-hours."]}}